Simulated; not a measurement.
{"series": "Ti(C2H5)(CH3)Cl2* → Ti(CH3)Cl2* + C2H5*, on the clean faces of conductors", "what_changes": "the face", "about": "These values are gathered from the members' own records, and the series may have further members that aren't given here. A pair of members is compared in the methods that have both. The methods disagree on it if two put it in opposite orders, each by more than any stated margin, and it's otherwise too close to tell if one is within that margin. Signs are counted likewise. A percentage is null where the mean size is within the margin. Agreement between methods doesn't show that they're right.", "quantities": [{"quantity": "the reaction's energy, in eV", "methods_and_checks": ["Plane-wave PAW DFT. rev-vdW-DF2 made the structures and vibrations, from starts that learned potentials proposed, and r²SCAN+rVV10, optB88-vdW and RPBE are single points on those structures. optB88-vdW is close kin to rev-vdW-DF2, so their agreement shows little, and RPBE has no dispersion, so it binds large fragments too weakly. A star marks what is adsorbed. Each fragment is alone in its cell on a clean face, where a film that grows is crowded and rough. Energies are electronic, with no zero-point energy unless they say so. Against 9 binding energies of H, O and small molecules on Ru, Rh and Ir, derived from measurements, the mean absolute error was 0.33 eV (29% of the mean size) in rev-vdW-DF2, 0.49 (43%) in r²SCAN+rVV10, 0.33 (29%) in optB88-vdW and 0.29 (25%) in RPBE. In rev-vdW-DF2, all of them were too strong. RPBE's error is mostly that of NH₃ and two alkanes, which it binds too weakly or not at all. In rev-vdW-DF2, 7 differences between them of over 0.2 eV (0.61 on average) were 25% off, and 100% had the right sign. So rev-vdW-DF2 missed our pass mark (0.2 eV and 25%, with differences under 50% off and 85% right in sign). Trends between faces are barely tested. No measured case had a halogen, a precursor or a large ligand, or was on Mo or a compound. In all 26 whole reactions that were checked against tabulated enthalpies (of metal halides, carbonyls and RuO₄), all four methods put the way from the gaseous precursor to the film too far uphill, by a mean 1.6 to 1.9 eV a molecule (47% to 57% of the mean size). Their spread doesn't show this error, and how it's shared among the steps is unknown."], "members": [{"member": "Al₃Ti(110)", "note": "Ti(CH3)Cl2* has a moment in r²SCAN+rVV10 that differs from rev-vdW-DF2's by over 2 μB, so that energy may include the slab's own magnetism.", "rev-vdW-DF2": 0.28, "r²SCAN+rVV10": 0.23, "optB88-vdW": 0.25, "RPBE": -0.03}, {"member": "γ-TiAl(110)", "note": "Ti(CH3)Cl2* has a moment, but r²SCAN+rVV10 would make the whole slab a magnet. So that method ran without spin, and its energy includes rev-vdW-DF2's change with spin, of -0.01 eV. Ti(CH3)Cl2* has a moment in RPBE that differs from rev-vdW-DF2's by over 2 μB, so that energy may include the slab's own magnetism.", "rev-vdW-DF2": 0.34, "r²SCAN+rVV10": 0.45, "optB88-vdW": 0.31, "RPBE": 0.02}], "agreement": {"margin": 0.05, "all methods but RPBE": {"on_each_member's_sign": {"agree": 2, "disagree": 0}, "on_each_pair's_order": {"agree": 1, "disagree": 0}}, "all methods": {"on_each_member's_sign": {"agree": 0, "disagree": 0, "too_close_to_tell": 2}, "on_each_pair's_order": {"agree": 0, "disagree": 0, "too_close_to_tell": 1}}, "r²SCAN+rVV10 against rev-vdW-DF2": {"on_each_member's_sign": {"agree": 2, "disagree": 0}, "on_each_pair's_order": {"agree": 1, "disagree": 0}, "mean_difference": 0.03, "mean_absolute_difference_as_percent_of_the_mean_size": 25.8, "mean_absolute_difference_in_changes_between_members_as_percent_of_their_mean_size": 266.7}, "optB88-vdW against rev-vdW-DF2": {"on_each_member's_sign": {"agree": 2, "disagree": 0}, "on_each_pair's_order": {"agree": 1, "disagree": 0}, "mean_difference": -0.03, "mean_absolute_difference_as_percent_of_the_mean_size": 9.7, "mean_absolute_difference_in_changes_between_members_as_percent_of_their_mean_size": 0.0}, "RPBE against rev-vdW-DF2": {"on_each_member's_sign": {"agree": 0, "disagree": 0, "too_close_to_tell": 2}, "on_each_pair's_order": {"agree": 0, "disagree": 0, "too_close_to_tell": 1}, "mean_difference": -0.315, "mean_absolute_difference_as_percent_of_the_mean_size": 101.6, "mean_absolute_difference_in_changes_between_members_as_percent_of_their_mean_size": 16.7}}}, {"quantity": "the barrier, as the rise from the reactants to the highest of them, the top and the products, in eV", "methods_and_checks": ["Plane-wave PAW DFT. rev-vdW-DF2 made the structures and vibrations, from starts that learned potentials proposed, and r²SCAN+rVV10, optB88-vdW and RPBE are single points on those structures. optB88-vdW is close kin to rev-vdW-DF2, so their agreement shows little, and RPBE has no dispersion, so it binds large fragments too weakly. A star marks what is adsorbed. Each fragment is alone in its cell on a clean face, where a film that grows is crowded and rough. Energies are electronic, with no zero-point energy unless they say so. Against 15 barriers of small molecules on Ru, Rh, Ir and NiAl, derived from measurements (three are those of functionals that match molecular beams, one of them RPBE), the mean absolute error was 0.41 eV (46% of the mean size) in rev-vdW-DF2, 0.50 (55%) in r²SCAN+rVV10, 0.35 (39%) in optB88-vdW and 0.16 (18%) in RPBE. On average rev-vdW-DF2 put the 7 from the gas 0.56 eV (77%) too low, the 5 splittings on the surface 0.29 eV (31%) too low and the 3 recombinations 0.28 eV (22%) too high. In rev-vdW-DF2, 29 differences between them of over 0.2 eV (0.87 on average) were 58% off, and 86% had the right sign. So rev-vdW-DF2 missed our pass mark (0.2 eV and 25%, with differences under 50% off and 85% right in sign). RPBE met it. Trends between faces are barely tested. No measured case had a halogen, a precursor or a large ligand, or was on Mo or a silicide. In all 26 whole reactions that were checked against tabulated enthalpies (of metal halides, carbonyls and RuO₄), all four methods put the way from the gaseous precursor to the film too far uphill, by a mean 1.6 to 1.9 eV a molecule (47% to 57% of the mean size). Their spread doesn't show this error, and how it's shared among the steps is unknown."], "members": [{"member": "Al₃Ti(110)", "note": "Ti(CH3)Cl2* has a moment in r²SCAN+rVV10 that differs from rev-vdW-DF2's by over 2 μB, so that energy may include the slab's own magnetism.", "rev-vdW-DF2": 0.6, "r²SCAN+rVV10": 0.6, "optB88-vdW": 0.61, "RPBE": 0.47}, {"member": "γ-TiAl(110)", "note": "Ti(CH3)Cl2* has a moment, but r²SCAN+rVV10 would make the whole slab a magnet. So that method ran without spin, and its energy includes rev-vdW-DF2's change with spin, of -0.01 eV. Ti(CH3)Cl2* has a moment in RPBE that differs from rev-vdW-DF2's by over 2 μB, so that energy may include the slab's own magnetism. The top has a moment, but r²SCAN+rVV10 would make the whole slab a magnet. So that method ran without spin, and its energy includes rev-vdW-DF2's change with spin, of -0.00 eV. The top has a moment in RPBE that differs from rev-vdW-DF2's by over 2 μB, so that energy may include the slab's own magnetism.", "rev-vdW-DF2": 0.69, "r²SCAN+rVV10": 0.75, "optB88-vdW": 0.71, "RPBE": 0.59}], "agreement": {"margin": 0.05, "all methods but RPBE": {"on_each_member's_sign": {"agree": 2, "disagree": 0}, "on_each_pair's_order": {"agree": 1, "disagree": 0}}, "all methods": {"on_each_member's_sign": {"agree": 2, "disagree": 0}, "on_each_pair's_order": {"agree": 1, "disagree": 0}}, "r²SCAN+rVV10 against rev-vdW-DF2": {"on_each_member's_sign": {"agree": 2, "disagree": 0}, "on_each_pair's_order": {"agree": 1, "disagree": 0}, "mean_difference": 0.03, "mean_absolute_difference_as_percent_of_the_mean_size": 4.7, "mean_absolute_difference_in_changes_between_members_as_percent_of_their_mean_size": 66.7}, "optB88-vdW against rev-vdW-DF2": {"on_each_member's_sign": {"agree": 2, "disagree": 0}, "on_each_pair's_order": {"agree": 1, "disagree": 0}, "mean_difference": 0.015, "mean_absolute_difference_as_percent_of_the_mean_size": 2.3, "mean_absolute_difference_in_changes_between_members_as_percent_of_their_mean_size": 11.1}, "RPBE against rev-vdW-DF2": {"on_each_member's_sign": {"agree": 2, "disagree": 0}, "on_each_pair's_order": {"agree": 1, "disagree": 0}, "mean_difference": -0.115, "mean_absolute_difference_as_percent_of_the_mean_size": 17.8, "mean_absolute_difference_in_changes_between_members_as_percent_of_their_mean_size": 33.3}}}]}